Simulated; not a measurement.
{"formula": "ScRh2IrB", "space_group": "P4/mmm", "property": "optical response and colour of a metal", "method": {"name": "r²SCAN", "program": "dft", "known_error": "In our tests on 21 metals, its reflectance near 633 nm missed the measured one by 4 percentage points in the median, but by 19 to 28 in copper, TiN and AuAl₂, and in an earlier test by 38 in VN."}, "notes": ["The spectrum is that of independent particles, without local fields or spin–orbit coupling. The free electrons' damping isn't calculated, but taken as 0.1 eV. The transitions between bands are smeared by 0.1 eV, and their lifetimes, which would smooth peaks and dips, are left out.", "A reflectance is a flat surface's at normal incidence, and the colour is that of its mirror reflection in daylight. They and ε are means over polarisations. The film is free-standing and has that mean ε, and the sunlight is AM1.5G. The sphere is far smaller than the wavelength, and a value for a range is a mean over photon energy.", "The lowest plasmon is taken as the first energy at which ε₁ rises through zero with an ε₂ under 2, or under 5 if that zero is sharp. The strongest peak of energy loss can lie far higher. Over 8 eV ε₁ often grazes zero, so the plasmon can be many eV wide, and another zero could have counted. Its energy hasn't been tested against measurement."], "structure": {"cell": {"a": 4.101, "c": 4.098}, "sites": [["Sc", "1a", 0, 0, 0], ["Rh", "2e", 0, 0.5, 0.5], ["Ir", "1c", 0.5, 0.5, 0], ["B", "1d", 0.5, 0.5, 0.5]], "relaxed_in": "r²SCAN", "starting_structure": "a calculated one from the Alexandria database"}, "values": {"unscreened_plasma_energy_of_free_electrons_eV": 3.73, "least_unscreened_plasma_energy_over_polarisations_eV": 3.64, "polarisation_of_plasmon_and_onset": "none, as they are those of the mean ε", "lowest_plasmon_eV": 14.41, "interband_onset_eV": null, "reflectance_percent": {"450 nm": 57, "550 nm": 54, "633 nm": 52, "650 nm": 52}, "permittivity_at_633_nm": {"ε1": 17, "ε2": 26}, "interband_ε2": {"0.5 eV": 25, "0.75 eV": 18, "1 eV": 11, "1.25 eV": 15, "1.5 eV": 23, "2 eV": 27, "3 eV": 20, "5 eV": 10}, "colour_CIELAB": {"L*": 79, "a*": 0, "b*": -2, "C*": 2}, "sunlight_absorbed_by_an_opaque_piece_percent": 48, "daylight_through_a_10_nm_film_percent": 16, "width_of_hyperbolic_range_eV": 0.0, "absorption_of_a_small_sphere_in_water_um2_per_um3": {"400 to 700 nm": 9.2, "700 to 1350 nm": 3.6}, "mean_interband_ε2_from_800_to_2500_nm": 17}, "ground_state": {"method": "r²SCAN", "program": "dft", "energy_above_hull_meV_per_atom": 18, "magnetic_order": "none"}, "notes_on_the_results": {"notes": ["The free electrons' plasma energy is 3.73 eV (3.6 across c and 3.9 along c). The mean ε₁ first rises through zero at 0.80 eV, but with an ε₂ of 19 that is too damped to count as a plasmon. The lowest zero that is sharp, or has little loss, is the plasmon at 14.41 eV.", "Up to 8 eV, the mean ε₂ of the transitions between bands has a local peak of 28 at 2.1 eV. It is already over 1 at 0.3 eV, the lowest energy that is looked at, so no onset is given. A clear window, in which it stays under 1 just above the plasmon, is looked for only where the plasmon lies under 5 eV.", "At 633 nm, by axis, ε is 20 + 30i across c and 12 + 17i along c. Depending on the polarisation, it reflects 56% across c and 46% along c, a contrast of 10 points.", "Between 0.5 and 5 eV, a small sphere of it in water absorbs with its most prominent peak at 0.96 eV, where its cross-section for each volume is 5.0 μm² per μm³ and ε is −0.22 + 13i for the polarisation that absorbs most. By 5 eV that cross-section has risen further, to 51. The sphere's plasmon needs ε₁ near −3.5 and a small ε₂.", "From 2.57 eV to 3.05 eV, ε₁ is negative for one polarisation and positive for another, and that is the widest of several such stretches. But to count as hyperbolic it has to be larger in size than ε₂ in both, and no such range is 0.05 eV wide. Within that stretch it comes nearest at 2.80 eV, where ε is −3.3 + 21i across c and 11 + 27i along c."]}, "run_times": {"this_property": ["r²SCAN single point with independent-particle optics (5 atoms, 864 k-points, 76 bands, k·p interpolation between the k-points): 45 s on 4 vCPUs (AMD EPYC)."]}}